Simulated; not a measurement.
{"formula": "MnFe2O4", "space_group": "Fd-3m", "property": "relaxed structure and ground state", "method": {"name": "PBE", "program": "VASP 6.6.1", "in_general": "The crystal is relaxed with density functional theory in VASP, a plane-wave PAW code, using PBE, a GGA functional, with spin. DFT starts from a learned potential's guess (PET-MAD or PET-OMat) where that lies near the starting structure, and from the starting structure too where the guess goes far. A few collinear magnetic orders are tried wherever a moment survives, and the relaxation keeps the starting symmetry unless such an order lowers it. All this is at 0 K, for perfectly ordered crystals, without zero-point energy, spin–orbit coupling, a Hubbard U or long-range dispersion forces. VASP gives the energies, forces and stresses, and our own optimiser moves the atoms and the cell, with the stress corrected for the finite cutoff.", "caveats": ["The ground state's runs didn't search the filling of the open d or f shell, so a state of lower energy, perhaps with a gap, may have been missed.", "It is calculated as a normal spinel, with all the Mn on the tetrahedral sites. Real samples are partly inverted."]}, "structure": {"origin_choice": 2, "cell": {"a": 8.448}, "sites": [["Mn", "8a", 0.125, 0.125, 0.125], ["Fe", "16d", 0.5, 0.5, 0.5], ["O", "32e", 0.2552, 0.2552, 0.2552]], "relaxed_in": "PBE", "starting_structure": "a measured one from the Crystallography Open Database", "before_relaxation": {"space_group": "Fd-3m", "origin_choice": 2, "cell": {"a": 8.498}, "sites": [["Mn", "8a", 0.125, 0.125, 0.125], ["Fe", "16d", 0.5, 0.5, 0.5], ["O", "32e", 0.2639, 0.2639, 0.2639]]}}, "values": {"volume_Å3_per_atom": 10.77, "density_g_per_cm3": 5.08, "formation_energy_eV_per_atom": -1.332, "band_gap_eV": 0.0, "magnetic_order": "ferrimagnetic", "net_spin_moment_μB_per_formula_unit": 5.0, "largest_atomic_spin_moment_μB": 3.61}, "measured": ["The calculation began from the structure of COD 1528316 (Antic et al., The Journal of Physical Chemistry B, 2004)."], "notes_on_the_results": {"notes": ["Relaxed MnFe₂O₄: space group Fd-3m, 14 atoms in the primitive cell, 10.77 Å³ per atom, 5.08 g/cm³", "Neighbours: Mn has 4 O at 1.91 Å [MnO₄ tetrahedron]. Fe has 6 O at 2.07 Å [FeO₆ octahedron]. O has 1 Mn at 1.91 Å and 3 Fe at 2.07 Å. The shortest Fe–Fe distance is 2.99 Å, Mn–Fe 3.50 Å and Mn–Mn 3.66 Å.", "Formation energy: −1.332 eV per atom, from α-Mn (space group I-43m, taken as ferrimagnetic, unlike the real metal), ferromagnetic bcc Fe (space group Im-3m) and O₂ molecules.", "Magnetism: ferrimagnetic, with a net moment of 5.00 μB per formula unit (μ₀M = 0.773 T). Spins are parallel out to 2.99 Å, and opposed in all of the Fe–Mn pairs at 3.50 Å and in none of the Mn–Mn pairs at 3.66 Å. The moments within atomic spheres, whose radii are about 0.4 of each atom's shortest bond and so grow with it, are Mn −3.08, Fe 3.61, O 0.22 μB.", "This is the lowest state found from 31 collinear starts. On one structure close to the final one, rougher runs with fewer k-points give the states these energies in meV per Mn or Fe atom, by the share of pairs that are opposed: this order (none of Fe–Fe at 2.99 Å, all of Fe–Mn at 3.50 Å and none of Mn–Mn at 3.66 Å), −341; 2/3 of Fe–Fe at 2.99 Å, half of Fe–Mn at 3.50 Å and half of Mn–Mn at 3.66 Å, −174; 2/3 of Fe–Fe at 2.99 Å, half of Fe–Mn at 3.50 Å and all of Mn–Mn at 3.66 Å, −163; parallel, 0. With each relaxed and with the full k-points, this state lies 343 meV per Mn or Fe atom below parallel spins. The list leaves out further states, from −160 up.", "Parallel spins gain 144 meV per Mn or Fe atom when they are relaxed from the opposed order's structure and larger moments. That shifts atoms by up to 0.10 Å, and the gain includes any tilts or other moves that come with it. The comparison of the orders is with that state.", "Band gap (PBE): none, as the valence and conduction bands overlap, by at least 0.10 eV. The density of states at the Fermi level, averaged over about 0.1 eV, is 0.23 per eV per atom. Its spin polarisation is 100%, in favour of the minority spin. It is a half-metal: the majority spin has a gap of 2.27 eV, with the Fermi level 0.24 eV above the gap's lower edge."]}, "run_times": {"this_calculation": ["VASP, PBE single point, 37 runs (14 atoms): from 43 s (3×3×3 k-mesh, spin-polarised, light settings) to 5.1 min (7×7×7 k-mesh, spin-polarised) on 16 vCPUs, summing to 64 min.", "VASP, PBE single point, 3 runs (28 atoms, spin-polarised, light settings): from 3.4 min (54 k-points) to 7.4 min (64 k-points) on 32 vCPUs, summing to 17 min.", "The learned potential PET-OMat, finite-difference Hessian to precondition DFT's relaxation, 12 runs: from 7 s to 14 s (both of those: 14 atoms) on 4 vCPUs, summing to 1.9 min.", "VASP, PBE relaxation, 10 runs (14 atoms, 5×5×5 k-mesh, spin-polarised): from 3.4 min (2 steps) to 66 min (11 steps) on 16 vCPUs, summing to 3.6 h.", "VASP, PBE relaxation, 2 runs (28 atoms, 64 k-points, spin-polarised): 1.8 h (18 steps) and 2.6 h (13 steps) on 32 vCPUs.", "VASP, PBE single point with band energies (14 atoms, 7×7×7 k-mesh, bands at 206 k-points, spin-polarised): 14 min on 16 vCPUs (Intel Xeon).", "Together these used 228 vCPU-hours."]}}